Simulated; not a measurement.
{"formula": "SrFe3Si2", "space_group": "P6_3/mmc", "property": "magnetic moments under pressure", "method": {"name": "r²SCAN, from cells of slightly less and more volume with the shape and atoms relaxed, at 0 K", "program": "dft", "known_error": "In our tests of r²SCAN on three strongly magnetic metals, the net moment's fall with pressure was within 12% of the measured one in two of them, but three times too small in YFe₂, and in 29 crystals whose d ln m/d ln V was 1 or more, another meta-GGA found no magnetic order in half, and typically differed by a factor of two in the rest."}, "notes": ["The remaining notes are on the crystal's structure and ground state.", "r²SCAN puts the magnetic metals Cr, Fe and Co too low in energy beside many of their compounds, so one that has been made can seem unstable, most of all where that element is among its competing phases.", "r²SCAN can give a metal moments that are too large, or that the real one lacks, and can choose the wrong order."], "caution": "The crystal's structure or ground state is in some doubt; see the notes after the results.", "values": {"log_moment_slope_with_log_volume": 1.05, "hydrostatic_bulk_modulus_GPa": 85.0}, "structure": {"cell": {"a": 3.996, "c": 14.609}, "sites": [["Sr", "2b", 0, 0, 0.25], ["Fe", "2a", 0, 0, 0], ["Fe", "4f", "1/3", "2/3", 0.0653], ["Si", "4f", "1/3", "2/3", 0.5943]], "relaxed_in": "r²SCAN", "starting_structure": "a calculated one from the Alexandria database"}, "ground_state": {"method": "r²SCAN", "program": "dft", "energy_above_hull_meV_per_atom": 22, "magnetic_order": "ferromagnetic", "kind_of_order_is_decided_in_this_method": false}, "notes_on_the_results": {"notes": ["With 2% less and more volume (steps of 0.02 in ln V), and the shape and atoms relaxed, in the same magnetic order, the pressure changes by +1.77 and −1.63 GPa, which is a bulk modulus of 85.0 GPa. Each 1% of volume changes a by 0.27% and c by 0.45%.", "The integral of the spin density's size, which is 1.22 μB per atom, changes by −2.15% when squeezed and by +2.06% when stretched, so d ln m/d ln V is 1.05. The net moment changes by −0.142 and +0.133 μB per formula unit.", "The remaining notes are on the crystal's structure and ground state.", "The magnetic order is undecided, since the lowest states are too close to rank with confidence."]}, "run_times": {"this_property": ["r²SCAN relaxation in a fixed cell, 5 runs (12 atoms, 588 k-points, spin-polarised): from 17 s (1 step) to 47 s (4 steps) on 16 vCPUs, summing to 2.4 min."]}}